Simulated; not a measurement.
{"formula": "Bi2O3", "space_group": "P2_1/c", "property": "large polarons", "method": {"name": "r²SCAN, by Fröhlich's model and Feynman's solution of it, from the band masses, the Born charges and the vibrations at Γ", "program": "dft", "known_error": "In our tests on six simple semiconductors and halides, the electrons' coupling lay within 20% of the value that follows from measurements in five (listed by Devreese, arXiv:cond-mat/0004497) and was half of it in CuCl (whose measured phonon we took from memory), and holes, edges of d or f bands and compounds of Pb, Bi or Po weren't tested."}, "notes": ["Spin–orbit coupling is left out. Where the edge is made of the p, d or f levels of Bi, it can change a mass severalfold, and the other values change with the mass.", "Masses are in electron masses, at the polar phonons' energy from each band edge, and α is the Fröhlich coupling. The model leaves out short-range forces, which can trap a carrier whatever its α.", "Here k is in the reciprocal vectors of the cell that is given.", "The remaining notes are on the crystal's structure and ground state.", "With spin–orbit coupling a gap in r²SCAN is usually too narrow, so it needn't be nearer the real one than the gap without."], "structure": {"cell": {"a": 5.87, "b": 8.222, "c": 7.514, "beta": 112.94}, "sites": [["Bi", "4e", 0.0239, 0.1821, 0.3623], ["Bi", "4e", 0.4589, 0.5419, 0.723], ["O", "4e", 0.232, 0.5288, 0.9911], ["O", "4e", 0.2652, 0.5478, 0.3731], ["O", "4e", 0.277, 0.1963, 0.2084]], "relaxed_in": "r²SCAN", "starting_structure": "a measured one from the Crystallography Open Database"}, "values": {"electron_frohlich_coupling": null, "electron_polaron_binding_meV": null, "electron_polaron_mass_m_e": null, "hole_frohlich_coupling": 2.57, "hole_polaron_binding_meV": 136, "hole_polaron_mass_m_e": 2.1, "mean_longitudinal_polar_phonon_meV": 51}, "ground_state": {"method": "r²SCAN", "program": "dft", "energy_above_hull_meV_per_atom": 0, "magnetic_order": "none"}, "notes_on_the_results": {"notes": ["ε∞ is 5.92 and ε₀ is 31.8, and 1/ε∞ − 1/ε₀, as a mean over directions, is 0.137. The longitudinal polar modes that screen most lie between 30 and 70 meV.", "Electrons, at Γ: the conductivity mass is 0.97, and α uses ⟨√m⟩² = 1.1. Summed over the polar modes, α is 2.40, and with a mean phonon of 51 meV the length √(ħ/2mω) is 8.3 Å. The polaron is bound by 126 meV, and its mass is 1.7. With the band's anisotropy, the coupling is taken to add to the polaron's mass as α = 2.82 would in a round band. By direction and band, the masses run from about 0.48 to 2.1 or more, so one mass stands for them only roughly. None of these numbers for the electrons counts as a value, since in r²SCAN another valley, or a flat stretch of the band, lies within 0.05 eV of their edge, and the model leaves that out.", "Holes, at a point near k = (0.14, 0, −0.52): the conductivity mass is 1.2, and α uses ⟨√m⟩² = 1.3. Summed over the polar modes, α is 2.57, and with a mean phonon of 51 meV the length √(ħ/2mω) is 7.7 Å. The polaron is bound by 136 meV, and its mass is 2.1.", "The remaining notes are on the crystal's structure and ground state.", "Without spin–orbit coupling, a wide gap in r²SCAN of an oxide of Bi is typically within about 10% of the measured edge of absorption."]}, "run_times": {"this_property": ["r²SCAN DFPT Γ-point phonons, permittivity and Born charges with their ground state (20 atoms, 48 k-points, 288-point k-mesh for the field's response in a reduced basis): 20 min on 16 vCPUs (Intel Xeon).", "r²SCAN single point with band energies, 2 runs (20 atoms, 36 k-points): 10 s (bands at 105 k-points) and 35 s (bands at 197 k-points) on 16 vCPUs.", "r²SCAN single point with band energies, 3 runs (20 atoms, 36 k-points): from 16 s (bands at 1 k-point) to 22 s (bands at 10 k-points) on 4 vCPUs (Intel Xeon), summing to 60 s.", "Together these used 5.7 vCPU-hours."]}}